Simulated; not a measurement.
{"formula": "Mg2AlSi2", "space_group": "P-1", "property": "orbital make-up of the electronic states", "method": {"name": "r²SCAN, with Löwdin's projections of the states", "program": "our DFT code", "known_error": "In our tests on 61 crystals, our DFT code and VASP agreed within 0.05 eV on a centre and 1 point on a share nine times in ten, but another choice of orbitals often changes a share by 10 to 60% of itself, and typically moves a centre by 0.1 eV, or by 0.3 for an early metal's d and 0.7 for a metal's p."}, "notes": ["Our DFT code projects the states on free atoms' orbitals, made orthogonal by Löwdin's method, and our own script averages over energy, so counts and shares are approximate.", "A shell's centre is the mean energy of the middle 80% of its filled states, over all its element's atoms, and its marks are the means around their 10% and 90% points. Its count includes its share of the bonds, so a formally empty shell has one too.", "Energies are from the Fermi level, and states are counted down to −17 eV. A shell may have gaps between its marks, so its centre is a mean and needn't be a level. Weight in a distant band can pull a mark far out, and the centre too.", "Densities of states are of both spins, and are converged to about 5%, except beside narrow peaks and in dips. Those at the Fermi level are averaged over about 0.1 eV, so beside a steep edge they take in its tail."], "caution": "Some of these results are doubtful; see the notes after them.", "structure": {"cell": {"a": 4.278, "b": 5.548, "c": 8.394, "alpha": 87.6, "beta": 76.73, "gamma": 70.48}, "sites": [["Mg", "2i", 0.1278, 0.2037, 0.0893], ["Mg", "2i", 0.3349, 0.1591, 0.7015], ["Al", "2i", 0.3382, 0.436, 0.3724], ["Si", "2i", 0.0728, 0.8109, 0.5775], ["Si", "2i", 0.3308, 0.6645, 0.104]], "relaxed_in": "r²SCAN", "starting_structure": "a calculated one from the Alexandria database"}, "values": {"filled_shells": {"Al 3p": {"electrons_per_atom": 2.3, "centre_eV": -5.01, "lower_mark_eV": -10.1, "upper_mark_eV": -1.3}, "Si 3p": {"electrons_per_atom": 3.6, "centre_eV": -3.69, "lower_mark_eV": -7.2, "upper_mark_eV": -1.2}}, "states_at_the_fermi_level_per_eV_per_atom": 0.26, "mean_states_per_eV_per_atom_in_ranges_from_the_fermi_level": {"−1.5 to 0 eV": 0.26, "−0.3 to 0 eV": 0.26, "0 to 0.3 eV": 0.29, "0 to 1.5 eV": 0.4}, "shares_at_the_fermi_level_percent": {"Si 3p": 29, "Al 3p": 16, "the rest": 54}, "states_at_the_fermi_level_per_eV_per_atom_of_its_element": {"Al 3p": 0.21, "Si 3p": 0.19}}, "ground_state": {"method": "r²SCAN", "program": "our DFT code", "energy_above_hull_meV_per_atom": 121, "magnetic_order": "none"}, "notes_on_the_results": {"notes": ["Within 1.5 eV of the Fermi level the density of states, per eV and atom and averaged over about 0.1 eV, is highest (0.54) at +1.40 eV. Within 1.5 eV of the Fermi level it is lowest (0.22) at −0.75 eV.", "The rest of the states lies in shells that aren't named, such as most elements' outer s, or in no orbital, as between the atoms. At the Fermi level it is so large that the named shells are a poor description. Most metals' empty p shells aren't projected on, so their neighbours' counts and shares take in part of that weight."]}, "run_times": {"this_property": ["Our DFT code, r²SCAN single point with density of states (10 atoms, 315 k-points, 1,768-point k-mesh for the density of states): 54 s on 16 vCPUs (Intel Xeon)."]}}